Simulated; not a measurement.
{"formula": "Ba2Pd4GeAs3", "space_group": "P-4m2", "property": "relaxed structure and formation energy", "method": {"name": "r²SCAN", "program": "dft", "known_error": "On compounds other than oxides and halides in our tests, it missed measured formation enthalpies by 0.06 eV per atom and volumes by 1.6% on average. Its competing phases and elements may have used any of our builds. Put on one zero, their energies agreed within 0.13 meV per atom in nine of ten, but about one magnetic run in fifty ended in another state."}, "notes": ["A learned potential took the relaxation's first steps, and DFT finished it. No distortion of lower symmetry was looked for, except any that an order of spins or orbitals brings, so the crystal may be unstable against one.", "The hull is built from a list of measured and predicted phases of these elements, in the same method. Most of those were relaxed by a learned potential and then loosely by DFT, which in a few left the potential's cell as it was.", "In our tests the cohesive energies of 22 transition metals missed by 0.4 eV per atom on average, and a compound carries its elements' errors in proportion.", "The states at the Fermi level are averaged over about 0.1 eV.", "A label such as Pd1 counts that element's sites, in the structure's order.", "Our list of phases has no other structure of this formula, so none was compared."], "structure": {"cell": {"a": 4.521, "c": 10.311}, "sites": [["Ba", "2g", 0, 0.5, 0.25], ["Pd", "1a", 0, 0, 0], ["Pd", "1b", 0.5, 0.5, 0], ["Pd", "2g", 0, 0.5, 0.6186], ["Ge", "1c", 0.5, 0.5, 0.5], ["As", "1d", 0, 0, 0.5], ["As", "2g", 0, 0.5, 0.8758]], "relaxed_in": "r²SCAN", "before_relaxation": {"source": "a calculated one from the Alexandria database", "space_group": "P-4m2", "cell": {"a": 4.538, "c": 10.451}, "sites": [["Ba", "2g", 0, 0.5, 0.249], ["Pd", "1a", 0, 0, 0], ["Pd", "1b", 0.5, 0.5, 0], ["Pd", "2g", 0, 0.5, 0.6215], ["Ge", "1c", 0.5, 0.5, 0.5], ["As", "1d", 0, 0, 0.5], ["As", "2g", 0, 0.5, 0.875]]}}, "values": {"formation_energy_eV_per_atom": -0.798, "energy_above_hull_meV_per_atom": 53, "cohesive_energy_eV_per_atom": 4.09, "band_gap_eV": 0.0, "states_at_fermi_level_per_eV_per_atom": 0.56, "unenhanced_sommerfeld_coefficient_mJ_per_K2_per_mol_of_atoms": 1.32, "density_g_per_cm3": 7.86, "volume_Å3_per_atom": 21.08, "magnetic_order": "none", "dimensions_of_bonding": 3, "is_polar": false, "nearest_neighbours_Å": {"Pd–As": 2.57, "Pd–Ge": 2.57, "Ba–Pd": 3.43}, "neighbours": {"Ba": "8 Pd (4 at 3.43 and 4 at 3.47 Å), 2 Ge at 3.43 Å and 6 As (2 at 3.43 and 4 at 3.45 Å) [1 more As at 3.86 Å]", "Pd1 and Pd2": "4 As at 2.60 Å, 4 Pd at 3.20 Å and 4 Ba at 3.43 Å [PdAs₄ tetrahedron, angles 104 to 121°]", "Pd3": "2 Ge at 2.57 Å, 3 As (2 at 2.57 and 1 at 2.65 Å) and 4 Ba at 3.47 Å", "Ge": "4 Pd at 2.57 Å and 4 Ba at 3.43 Å", "As1": "4 Pd at 2.57 Å and 4 Ba at 3.43 Å [distorted AsPd₄Ba₄ triangular dodecahedron]", "As2": "5 Pd (4 at 2.60 and 1 at 2.65 Å) and 4 Ba at 3.45 Å"}, "lowest_mixture_of_other_formulas": [{"formula": "Ba3Pd2As4", "space_group": "C2/m", "share_of_atoms": 0.45, "formation_energy_eV_per_atom": -1.069, "structure_is_from": "Alexandria"}, {"formula": "Pd2Ge", "space_group": "P-62m", "share_of_atoms": 0.3, "formation_energy_eV_per_atom": -0.522, "structure_is_from": "the Materials Project"}, {"formula": "BaPd2As2", "space_group": "I4/mmm", "share_of_atoms": 0.25, "formation_energy_eV_per_atom": -0.852, "structure_is_from": "the Materials Project"}], "energy_above_that_mixture_meV_per_atom": 53}, "notes_on_the_results": {"notes": ["Through its 6 As, Ba shares faces with 2 Ba, edges with 2 Ba and 9 Pd, and corners with 8 Ba (Ba–As–Ba 124 to 136°) and 10 Pd. Through their 4 As, Pd1 and Pd2 each share edges with 4 Ba and 4 Pd, and corners with 8 Ba and 8 Pd (Pd–As–Pd 120 to 121°). Through its 3 As, Pd3 shares edges with 5 Ba, and corners with 2 Ba and 10 Pd (Pd–As–Pd 103 to 123°). That count leaves out Ge.", "The formation energy is relative to bcc Ba, fcc Pd (ferromagnetic in r²SCAN, unlike the real metal; the moments lower that metal by about 10 meV per Pd atom), diamond Ge and black As (not its usual form).", "No lower state came from starting with parallel or opposed spins."]}, "run_times": {"relaxation_and_ground_state": ["The learned potential PET-MAD, first guess at the structure, which DFT may not use (10 atoms): 12 s on 4 vCPUs (AMD EPYC).", "r²SCAN single point, 8 runs: from 6 s (10 atoms, 144 k-points, light settings) to 34 s (20 atoms, 72 k-points, spin-polarised, light settings) on 4 vCPUs, summing to 2.3 min.", "r²SCAN single point, 2 runs (20 atoms, 72 k-points, spin-polarised, light settings): 23 to 29 s each on 16 vCPUs (AMD EPYC).", "r²SCAN relaxation (10 atoms, 192 k-points, 5 steps): 12 s on 16 vCPUs (AMD EPYC).", "r²SCAN single point with band energies (10 atoms, 216 k-points, bands at 121 k-points): 16 s on 16 vCPUs (AMD EPYC).", "Together these used 31 vCPU-minutes."]}}